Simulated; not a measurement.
{"property": "capture of carriers at a defect's level", "host": "anatase TiO₂", "formula": "TiO2", "space_group": "I4_1/amd", "defect": "Zn on a site of Ti", "symbol": "Zn_Ti", "level": "(+1/0)", "series": ["Capture at the levels of Zn_Ti in anatase TiO₂", "Capture at the (+1/0) level of Zn_Ti in anatase TiO₂, alone and with a neighbouring defect", "Capture at the (+1/0) level of defects on a site of Ti in anatase TiO₂", "Capture at the (+1/0) level of Zn on a cation's site, in several hosts"], "method": "Every value is calculated by DFT, and not measured, in our plane-wave PAW DFT code. Each is under its method's name: the screened hybrid HSE06; DD-r²SCAN, which is r²SCAN with a share of 1/ε∞ = 0.166 of unscreened exact exchange; the middle-range hybrid HISS; or plain r²SCAN, whose gap is too narrow. The cell has 162 sites, on r²SCAN's lattice, with one mean-value k-point and smooth cutoffs centred on 510 eV (HSE06 and HISS) and 540 eV (DD-r²SCAN and r²SCAN). Each charge's start came from a search of many sites, shapes and spins in r²SCAN and HSE06. HSE06 relaxed those starts. To find two states that a downhill path joins, one charge's structure is then given the other charge and relaxed. Each method relaxed both states at those spins, and followed each along the line through the minima, with closed shells kept unpolarised. Lower electronic states were searched for at both minima's structures, and not at the other points. The points take a looser SCF tolerance than the default, which moved a test's energy by under 0.2 meV. Where the carrier leaves its orbital on the defect, the difference of the two curves is extended as a straight line. Levels have Kumagai and Oba's correction (Phys. Rev. B 89, 195205), and count from that method's own band edges. The ions beyond the cell are added, as a second vibration that a point charge displaces, to the relaxation energies, Huang–Rhys factors, light, barriers and cross-sections. Cross-sections follow Alkauskas, Yan and Van de Walle (Phys. Rev. B 90, 075202), on each method's anharmonic curves. All take HSE06's electron–phonon coupling with the bands within 26 meV of the edge, uncorrected for the cell's charge, and a point charge's Sommerfeld factor at HSE06's harmonic mean mass. That analysis is by our own code. There is no spin–orbit coupling, dispersion term, vibrational entropy or narrowing of the gap by vibrations.", "lab_check": {"result": "This kind missed most of the marks that were set before it was compared with measurements. Only its levels passed. The figures are HSE06's, mostly for Si, Ge and GaN, and no gate oxide or silicon nitride was checked.", "levels": "Passed in HSE06 and DD-r²SCAN, and missed in the other two. 55 of 57 were found, and missed by 0.13 eV on average (10% of the gap), and by up to 0.67. DD-r²SCAN's missed by 0.13, HISS's by 0.18 and r²SCAN's by 0.28. Differences within a host missed by 0.14 eV, which is 90% of their mean size, though those over 0.2 eV had the right sign in 93% of pairs. The only three in oxides (Ga₂O₃ and ZnO) were all about 0.4 eV too shallow (34 to 71% of their depth). HSE06's gaps of GaN and AlN are 8% too narrow, and the other hybrids' 5 to 16% too wide. Oxides' gaps may be further off.", "relaxation_energies": "Missed. 20 were too large by 0.17 eV on average (53% of the measured mean), as an offset and not a factor, and the other hybrids' were larger still. In GaN about 0.07 eV of that comes from how the measured ones are defined. Changes within a host were good to 28%, and those over 0.1 eV had the right sign in 96% of pairs. Ten phonon energies were 37% too low, largely as they leave out the ions beyond the cell.", "light": "Missed. All 16 energies were too low, by 0.45 eV on average (17%; DD-r²SCAN's missed by 12% and HISS's by 11%) and by up to 1.3 in ZnO, though changes over 0.2 eV within a host all had the right sign. Ten widths in GaN were within 11% on average, but their order was unreliable.", "cross_sections": "Missed badly. 30 of 44 got a value. The 16 that release under three times their relaxation energy were off by a median factor of 10, and by up to 10⁵. The other 14 were off by a median factor of about 6,000, and by up to 10¹⁰ or more, nearly all too low, as were all 7 at attractive centres.", "barriers": "Missed. The cross-sections' own had a value for only 11, which missed by 0.02 eV on average, or as much as their size. Of the 16 classical barriers on the curves, 8 were under 0.1 eV, and the rest were 0.12 to 2.3 eV. So a high barrier or a small cross-section here doesn't show that the real capture is slow."}, "known_error": "A random sample, of 69 levels of 25 defects, was repeated in HSE06 in a cell about twice as large, at one k-point. In gaps over 2 eV the levels moved by 0.3% of the gap on average, the relaxation energies by 1.5% of their mean and the barriers by 5% of theirs. In narrower gaps those were 1.3%, 7% and 27%, the last mostly in a few cases. Cross-sections typically moved under twofold, but at worst by over 10⁵ (in Ge). By the later, fuller set of those repeats, about one in nine distances between the minima, and one in seven Huang–Rhys factors, moved by 10% or more. Searching 26 crossings in all coordinates changed their barriers by about 20% of their mean, and lowered 5 by over 0.1 eV. In a small cell, VASP's HSE06 repeated 172 sums of the two relaxation energies to 0.3% of their mean in the wider gaps, and to 0.5% in the narrower. In one more it ended in another electronic state, and was 55% higher. A barrier that rests on an extended curve is rough. Searching 47 defects again, with three times the random moves, found a state that was over 0.1 eV lower at 5 of their 154 stable charges (3%), all in oxides.", "definitions": "Q is the mass-weighted distance along the straight line from the higher charge's minimum (x = 0) to the lower's (x = 1). A charge's relaxation energy is its energy at the other's structure above its own minimum. Its phonon energy is from the cell's curvature along Q about that minimum, and its Huang–Rhys factor counts the phonons in its relaxation. A barrier on the curves is the least classical energy at which the two states meet, with the carrier at its band's edge. Tunnelling or a crossing off the line can make a real activation energy far lower, and a repulsive centre's field adds to it. Marcus's is (released − λ)²/4λ, for the mean relaxation energy λ, where the two are within twofold. A capture is inverted if it releases more than the final charge's relaxation energy. Light's energies are vertical ones, between the level and that band's edge. They're given where they lie in the gap and both charges keep the carrier on the defect, and don't show that it glows. A width is at half height, for a Gaussian. It takes one vibration along the line for all those in the cell, and so is narrower than they would give wherever soft and stiff ones both take part. A cross-section is for direct capture by many phonons alone, into one final structure, and is the coefficient over √(3kT/m), with the density-of-states mass. It leaves out capture through excited or hydrogen-like states, other vibrations, Auger capture and light, so a real one can be far larger. The carrier is taken to be in its band, though many oxides trap holes by themselves. A host's atom between the sites, with an empty site beside it, has sometimes just swung aside by about 1 Å, with its bonds whole. A small v is a vacancy.", "notes_with_values_in_HSE06_unless_they_name_another_method": ["In this host HSE06 traps a hole with no defect, about 0.51 eV from its band's edge. So a defect binds one only by as much as its level is deeper than that.", "Some of these results are doubtful; see the notes after them."], "band_gap_eV": {"HSE06": 3.68, "DD-r²SCAN": 3.97, "HISS": 4.47, "r²SCAN": 2.52}, "level_above_valence_band_eV": {"HSE06": 0.91, "DD-r²SCAN": 1.1, "HISS": 1.5, "r²SCAN": 0.18}, "distance_between_the_minima_u½Å": {"HSE06": 2.63, "DD-r²SCAN": 2.61, "HISS": 2.7, "r²SCAN": 2.31}, "longest_move_of_an_atom_Å": {"HSE06": 0.21, "DD-r²SCAN": 0.21, "HISS": 0.23, "r²SCAN": 0.18}, "part_of_each_relaxation_energy_from_ions_beyond_the_cell_eV": 0.24, "states": [{"charge": 1, "net_spin_μB": 1, "structure_in_HSE06": "One Zn lies on a 6-fold site of Ti, with 5 O at 1.94 to 2.20 Å. Of the host's other atoms, these have drawn together: O–O from 2.46 to 1.47 Å. Of the host's other atoms, these have drawn apart: O–Ti from 1.93 to 2.60 Å.", "relaxation_is_a_rough_one_from_an_extended_curve_in": "HSE06, DD-r²SCAN and r²SCAN", "relaxation_energy_eV": {"HSE06": 1.28, "DD-r²SCAN": 1.32, "HISS": 1.62, "r²SCAN": 0.84}, "phonon_energy_meV": {"HSE06": 38, "DD-r²SCAN": 38, "HISS": 40, "r²SCAN": 34}, "Huang_Rhys_factor": {"HSE06": 30.0, "DD-r²SCAN": 31.0, "HISS": 36.0, "r²SCAN": 20.0}}, {"charge": 0, "net_spin_μB": 0, "structure_in_HSE06": "One Zn lies on a 6-fold site of Ti, with 5 O at 1.94 to 2.14 Å. Of the host's other atoms, these have drawn together: O–O from 2.46 to 1.47 Å. Of the host's other atoms, these have drawn apart: O–Ti from 1.93 to 2.59 Å.", "relaxation_energy_eV": {"HSE06": 1.52, "DD-r²SCAN": 1.53, "HISS": 1.7, "r²SCAN": 1.23}, "phonon_energy_meV": {"HSE06": 43, "DD-r²SCAN": 43, "HISS": 45, "r²SCAN": 42}, "Huang_Rhys_factor": {"HSE06": 32.0, "DD-r²SCAN": 32.0, "HISS": 35.0, "r²SCAN": 26.0}}], "electron_capture": {"reaction": "Zn_Ti(+1) + e⁻ → Zn_Ti(0)", "centre": "attractive", "energy_released_eV": {"HSE06": 2.77, "DD-r²SCAN": 2.87, "HISS": 2.96, "r²SCAN": 2.34}, "Marcus's_barrier_eV": {"HSE06": 0.33, "DD-r²SCAN": 0.37, "HISS": 0.26, "r²SCAN": 0.41}, "emitted_light_eV": {"HSE06": 1.25, "DD-r²SCAN": 1.34, "HISS": 1.26, "r²SCAN": 1.11}, "its_width_at_0_K_eV": {"HSE06": 0.62, "DD-r²SCAN": 0.62, "HISS": 0.65, "r²SCAN": 0.59}, "doubts_on_the_cross_section": "The coupling along the line is very weak, as it is where symmetry forbids it, so other vibrations, or a band just past the edge, may carry the capture. An attractive centre often captures much faster through its hydrogen-like states.", "direct_multiphonon_cross_section_at_300_K_cm²": {"HSE06": 1.4e-22, "DD-r²SCAN": 5.5e-23, "HISS": 1.7e-22, "r²SCAN": 3.5e-22}, "its_range_among_the_hybrids_in_decades": 0.5, "in_HSE06": {"coupling_eV_per_u½Å": 0.0002, "coupling_taken_at": "Zn_Ti(+1)", "Sommerfeld_factor_at_300_K": 2.9, "coefficient_at_300_K_cm³_per_s": 1.7e-15, "cross_section_cm²": {"150 K": 5.7e-23, "450 K": 3.8e-22}, "its_activation_energy_near_300_K_eV": 0.06}}, "hole_capture": {"reaction": "Zn_Ti(0) + h⁺ → Zn_Ti(+1)", "centre": "neutral", "energy_released_eV": {"HSE06": 0.91, "DD-r²SCAN": 1.1, "HISS": 1.5, "r²SCAN": 0.18}, "barrier_rests_on_an_extended_curve_in": "HSE06, DD-r²SCAN and r²SCAN", "barrier_on_the_curves_eV": {"HSE06": 0.04, "DD-r²SCAN": 0.01, "HISS": 0.0}, "Marcus's_barrier_eV": {"HSE06": 0.04, "DD-r²SCAN": 0.02, "HISS": 0.0, "r²SCAN": 0.17}, "absorbed_light_that_frees_the_carrier_eV": {"HSE06": 2.43, "DD-r²SCAN": 2.63, "HISS": 3.21, "r²SCAN": 1.41}, "direct_multiphonon_cross_section_at_300_K_cm²": {"HSE06": 4.8e-15, "DD-r²SCAN": 1e-14, "HISS": 1.4e-14, "r²SCAN": 5.9e-17}, "its_range_among_the_hybrids_in_decades": 0.5, "in_HSE06": {"coupling_eV_per_u½Å": 0.029, "coupling_taken_at": "Zn_Ti(+1)", "Sommerfeld_factor_at_300_K": 1.0, "coefficient_at_300_K_cm³_per_s": 4.6e-08, "cross_section_cm²": {"150 K": 6.1e-15, "450 K": 4.2e-15}, "its_activation_energy_near_300_K_eV": -0.01}}, "agreement_between_methods": {"the_level_lies": {"in the gap's lower half": "HSE06, DD-r²SCAN, HISS and r²SCAN"}, "the_lower_barrier_on_the_curves_is": {"the hole's": "HSE06, DD-r²SCAN, HISS and r²SCAN"}, "the_electron's_capture_is": {"inverted": "HSE06, DD-r²SCAN, HISS and r²SCAN"}, "the_hole's_capture_is": {"not inverted": "HSE06, DD-r²SCAN, HISS and r²SCAN"}, "range_of_λ_among_the_hybrids_as_percent_of_its_mean": 17}, "atoms_in_HSE06": {"orbital_that_takes_the_carrier": "By Löwdin's projections at x = 0.5 and one k-point, which can make like atoms differ, it has 68% on O5 (mostly p) and 5% on O8 (mostly p), and 2% on the half of the atoms that is furthest from the defect.", "bonds_and_near_distances_that_change_most_Å_from_+1_to_0": ["Ti2–O5 2.059 → 1.854", "O5–Ti1 2.063 → 1.859", "Ti2–O12 1.833 → 1.997", "Ti1–O13 1.831 → 1.993", "Ti4–O14 1.887 → 1.966", "Ti3–O15 1.887 → 1.963"], "columns": "atom | place at x = 0, in Å from the defect's middle | move to x = 1, in Å | moments at x = 0 and 1, in μB | Bader charges likewise", "nearest_atoms": ["Zn1 | 0.00 0.00 0.00 | 0.01 0.00 0.03 | 0.01 0.00 | 1.44 1.44", "O1 | -1.86 -0.01 0.53 | 0.00 0.00 0.01 | 0.00 0.00 | -1.19 -1.19", "O2 | 0.26 -1.93 -0.46 | 0.01 0.01 0.05 | 0.00 0.00 | -1.20 -1.20", "O3 | 0.26 1.94 -0.46 | 0.01 -0.02 0.04 | 0.00 0.00 | -1.20 -1.20", "O4 | 0.13 0.00 2.06 | 0.00 0.00 0.03 | 0.00 0.00 | -1.19 -1.19", "O5 | 0.17 0.00 -2.19 | 0.02 0.00 0.08 | 0.84 0.00 | -0.76 -1.19", "O6 | 2.54 -0.01 0.80 | 0.00 0.00 0.01 | 0.00 0.00 | -0.66 -0.66", "Ti1 | 0.20 2.05 -2.37 | 0.01 -0.21 0.02 | 0.00 0.00 | 2.43 2.45", "Ti2 | 0.20 -2.05 -2.38 | 0.01 0.21 0.02 | 0.00 0.00 | 2.44 2.45", "O7 | -1.67 1.84 -2.76 | -0.02 0.06 -0.02 | 0.04 0.00 | -1.22 -1.22", "O8 | -1.67 -1.85 -2.76 | -0.02 -0.06 -0.01 | 0.04 0.00 | -1.22 -1.23", "O9 | 2.07 1.84 -2.77 | 0.02 0.06 -0.02 | 0.03 0.00 | -1.22 -1.23", "O10 | 2.08 -1.86 -2.78 | 0.02 -0.05 -0.01 | 0.03 0.00 | -1.22 -1.23", "O11 | 3.63 0.00 1.79 | 0.01 0.00 0.00 | 0.00 0.00 | -0.69 -0.69", "O12 | 0.18 -3.84 -1.97 | 0.00 0.04 0.03 | 0.00 0.00 | -1.21 -1.22", "O13 | 0.19 3.84 -1.98 | 0.00 -0.05 0.02 | 0.00 0.00 | -1.21 -1.22", "Ti3 | 0.20 -5.74 -2.35 | 0.00 0.10 0.02 | 0.00 0.00 | 2.46 2.45", "Ti4 | 0.19 5.74 -2.35 | 0.01 -0.10 0.01 | 0.00 0.00 | 2.45 2.45", "O14 | 0.20 7.58 -1.93 | 0.00 -0.02 0.00 | 0.00 0.00 | -1.22 -1.23", "O15 | 0.22 -7.58 -1.92 | 0.00 0.02 0.00 | 0.00 0.00 | -1.22 -1.23"]}, "curves_in_HSE06": {"columns": "x | Q in u½Å | the cell's energy in eV above its own minimum, of Zn_Ti(+1) | of Zn_Ti(0). Brackets mark a point that the curve leaves out, as one charge's electrons are changing their state there or before it, and a dash one that wasn't obtained.", "points": ["-1.38 | -3.64 | 2.626 | 6.491", "-1.04 | -2.74 | 1.420 | 4.830", "-0.70 | -1.84 | 0.614 | 3.419", "-0.35 | -0.92 | 0.149 | 2.234", "0.00 | 0.00 | 0.000 | 1.280", "0.25 | 0.66 | 0.072 | 0.749", "0.50 | 1.32 | 0.280 | 0.348", "0.75 | 1.97 | 0.598 | 0.091", "1.00 | 2.63 | (0.842) | 0.000", "1.31 | 3.46 | (1.010) | 0.162", "1.60 | 4.20 | (1.466) | 0.624", "1.87 | 4.93 | – | 1.426", "2.15 | 5.65 | – | 2.629"]}, "host_crystal": {"primitive_cell_Å": ["-3.7775 0.0000 0.0000", "0.0000 -3.7775 0.0000", "1.8888 1.8888 4.7904"], "supercell_matrix": [[2, -1, 2], [1, -2, -2], [4, 1, 1]], "nearest_image_Å": 12.8, "means_over_directions_in_r²SCAN": {"optical_permittivity": 6.02, "static_permittivity": 47.8, "mean_longitudinal_optical_phonon_meV": 100}, "masses_of_one_band_and_valley_in_HSE06": {"electron": {"density_of_states": 0.86, "harmonic_mean": 0.61}, "hole": {"density_of_states": 1.5, "harmonic_mean": 1.4}}}, "notes_on_the_results": {"notes_with_values_in_HSE06_unless_they_name_another_method": ["The search for starts, in HSE06 or r²SCAN, met a state well under its own lowest Zn_Ti(+1), at this charge or another, in which the host had rearranged further or another defect had formed. That state wasn't taken as a start.", "The search for starts, in HSE06 or r²SCAN, met a state well under its own lowest Zn_Ti(0), at this charge or another, in which the host had rearranged further or another defect had formed. That state wasn't taken as a start."]}, "run_times": ["HSE06 relaxation and search for lower electronic states in our DFT code, 3 runs (162 atoms): 32 to 43 s each on one H100.", "HSE06 in our DFT code: both charges' relaxations, the points of both curves, and the searches for lower electronic states (162 atoms): 229 s on one H100.", "HSE06 relaxation of the perfect supercell, and band edges in the primitive cell, in our DFT code (162 atoms): 15 s on one H100.", "HSE06 electron–phonon couplings with the band edges in our DFT code (162 atoms): 192 s on one H100.", "DD-r²SCAN in our DFT code: both charges' relaxations, the points of both curves, and the searches for lower electronic states (162 atoms): 277 s on one H100.", "DD-r²SCAN relaxation of the perfect supercell, and band edges in the primitive cell, in our DFT code (162 atoms): 18 s on one H100.", "HISS in our DFT code: both charges' relaxations, the points of both curves, and the searches for lower electronic states (162 atoms): 342 s on one H100.", "HISS relaxation of the perfect supercell, and band edges in the primitive cell, in our DFT code (162 atoms): 43 s on one H100.", "r²SCAN in our DFT code: both charges' relaxations, the points of both curves, and the searches for lower electronic states (162 atoms): 1,347 s on 32 vCPUs (AMD EPYC 9755).", "r²SCAN relaxation of the perfect supercell, and band edges in the primitive cell, in our DFT code (162 atoms): 27 s on 32 vCPUs (AMD EPYC 9755)."]}